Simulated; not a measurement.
{"formula": "Cs3NaAg2H6", "space_group": "P-3m1", "property": "refractive index and optical absorption", "method": {"name": "r²SCAN by independent particles, moved to HSE06's gap, without excitons, local fields, phonons or spin–orbit coupling", "program": "dft", "known_error": "In our tests on 54 crystals with direct gaps over 1.2 eV, it missed the refractive index measured below the gap by 3% on average, while Abbe numbers were about a quarter too high, and absorption near the edge was often only half the measured."}, "notes": ["The onsets share the error of HSE06's gap. In our tests on 80 compounds of Cu or Ag, HSE06 missed the measured gap by 0.35 eV on average, and was usually too narrow.", "The remaining notes are on the crystal's structure and ground state.", "The gap in r²SCAN is typically 20 to 30% too narrow, by our tests."], "structure": {"cell": {"a": 6.533, "c": 7.703}, "sites": [["Cs", "1a", 0, 0, 0], ["Cs", "2d", "1/3", "2/3", 0.2882], ["Na", "1b", 0, 0, 0.5], ["Ag", "2d", "1/3", "2/3", 0.713], ["H", "6i", 0.1753, 0.8247, 0.7024]], "relaxed_in": "r²SCAN", "starting_structure": "a calculated one from the Alexandria database"}, "values": {"refractive_index_at_long_wavelengths": 1.8, "electronic_permittivity": 3.26, "refractive_index_at_589_nm": 1.88, "refractive_index_at_589_nm_by_polarisation": {"across c": 1.89, "along c": 1.85}, "birefringence_at_long_wavelengths": 0.029, "birefringence_at_589_nm": 0.039, "abbe_number": 13, "onset_of_direct_absorption_at_1_per_μm_eV": 3.16, "onset_above_band_gap_eV": 0.34, "onset_of_direct_absorption_at_10_per_μm_eV": 3.87, "direct_absorption_at_589_nm_per_μm": 0, "efficiency_of_an_ideal_solar_cell_0.5_μm_thick_by_direct_absorption_percent": 2.7}, "ground_state": {"method": "r²SCAN", "program": "dft", "energy_above_hull_meV_per_atom": 29, "magnetic_order": "none"}, "notes_on_the_results": {"notes": ["Every transition is moved up by 0.68 eV, which makes the least direct gap 3.12 eV, as in HSE06. The band gap in HSE06 is 2.82 eV, and without phonons nothing is absorbed between the two.", "The transition across r²SCAN's least direct gap, at A, is weak: its Kane energy 2|p|²/m is 0.05 eV, as a mean over polarisations (0.07 across c and 0.00 along c). That is summed over the 2 transitions within about 0.03 eV of the lowest. The first transition at that point whose mean Kane energy is 1 eV or more lies 1.31 eV higher.", "Some polarisation reaches 1 per μm at 3.15 eV, and at 3.33 eV all of them do, a spread of 0.17 eV. By axis, it is first reached at 3.15 eV across c and 3.33 eV along c.", "Up to 10 eV, the mean ε₂, smoothed by 0.1 eV, has peaks of 1.1 at 4.0 eV, 4.8 at 5.3 eV, 3.2 at 7.1 eV and 1.8 at 9.4 eV.", "Sunlight (AM1.5G) offers 2.9 mA/cm² above the band gap of 2.82 eV, of which a film 500 nm thick on a mirror, with no reflection at its front, absorbs 1.2 by direct transitions. With only the radiative loss of a perfect absorber with that gap, a film's efficiency would be 2.7%. With so indirect a gap a real film also absorbs with a phonon's help, as silicon does, and could be far more efficient."]}, "run_times": {"this_property": ["HSE06 single point with band energies (12 atoms, 36 k-points, bands at 4 k-points): 10 s on 16 vCPUs (AMD EPYC).", "r²SCAN single point with independent-particle optics (12 atoms, 72 k-points, 93 bands, k·p interpolation between the k-points): 50 s on 4 vCPUs (Intel Xeon).", "r²SCAN single point with independent-particle optics (12 atoms, 72 k-points, 1 k-point for the optics, 21 empty bands): 19 s on 4 vCPUs (Intel Xeon).", "Together these used 7.3 vCPU-minutes."]}}